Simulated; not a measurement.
{"formula": "Ca6Tl5Sn", "space_group": "Cmmm", "property": "optical response and colour of a metal", "method": {"name": "r²SCAN", "program": "dft", "known_error": "In our tests on 21 metals, its reflectance near 633 nm missed the measured one by 4 percentage points in the median, but by 19 to 28 in copper, TiN and AuAl₂, and in an earlier test by 38 in VN."}, "notes": ["The spectrum is that of independent particles, without local fields or spin–orbit coupling. The free electrons' damping isn't calculated, but taken as 0.1 eV. The transitions between bands are smeared by 0.1 eV, and their lifetimes, which would smooth peaks and dips, are left out.", "A reflectance is a flat surface's at normal incidence, and the colour is that of its mirror reflection in daylight. They and ε are means over polarisations. The film is free-standing and has that mean ε, and the sunlight is AM1.5G. The sphere is far smaller than the wavelength, and a value for a range is a mean over photon energy. The dip is the lowest clear local minimum from 390 to 750 nm, and its place is only rough.", "The lowest plasmon is taken as the first energy at which ε₁ rises through zero with an ε₂ under 2, or under 5 if that zero is sharp. The strongest peak of energy loss can lie far higher. Over 8 eV ε₁ often grazes zero, so the plasmon can be many eV wide, and another zero could have counted. Its energy hasn't been tested against measurement."], "values": {"unscreened_plasma_energy_of_free_electrons_eV": 5.39, "least_unscreened_plasma_energy_over_polarisations_eV": 4.61, "polarisation_of_plasmon_and_onset": "along a", "lowest_plasmon_eV": 10.67, "interband_onset_eV": null, "reflectance_percent": {"450 nm": 45, "550 nm": 63, "633 nm": 75, "650 nm": 77}, "permittivity_at_633_nm": {"ε1": -11, "ε2": 6.8}, "dip_in_reflectance": {"wavelength_nm": 460, "reflectance_percent": 45}, "interband_ε2": {"0.5 eV": 59, "0.75 eV": 30, "1 eV": 24, "1.25 eV": 19, "1.5 eV": 13, "2 eV": 6.2, "3 eV": 7.6, "5 eV": 5.6}, "plasmonic_quality_−ε1/ε2_at_633_nm": 1.6, "colour_CIELAB": {"L*": 84, "a*": 4, "b*": 16, "C*": 16}, "sunlight_absorbed_by_an_opaque_piece_percent": 27, "daylight_through_a_10_nm_film_percent": 48, "width_of_hyperbolic_range_eV": 0.0, "absorption_of_a_small_sphere_in_water_um2_per_um3": {"400 to 700 nm": 32, "700 to 1350 nm": 3.6}, "mean_interband_ε2_from_800_to_2500_nm": 25}, "structure": {"cell": {"a": 5.467, "b": 16.433, "c": 7.664}, "sites": [["Ca", "4k", 0, 0, 0.2541], ["Ca", "8n", 0, 0.3352, 0.2497], ["Tl", "2b", 0.5, 0, 0], ["Tl", "4i", 0, 0.167, 0], ["Tl", "4j", 0, 0.1725, 0.5], ["Sn", "2c", 0.5, 0, 0.5]], "relaxed_in": "r²SCAN", "starting_structure": "a calculated one from the Alexandria database"}, "ground_state": {"method": "r²SCAN", "program": "dft", "energy_above_hull_meV_per_atom": 9, "magnetic_order": "none"}, "notes_on_the_results": {"notes": ["The free electrons' plasma energy is 5.39 eV (5.8 along a, 5.7 along b and 4.6 along c). The plasmon is given for light polarised along a, where the crystal conducts best. With the transitions between bands, the lowest plasmon lies at 10.67 eV, where that polarisation's ε₁ rises through zero and ε₂, with the free electrons' part, is 0.33.", "Up to 8 eV, the mean ε₂ of the transitions between bands has local peaks of 8.1 at 2.9 eV, 6.0 at 5.1 eV and 2.6 at 7.3 eV. For light polarised along a, the ε₂ of the transitions between bands is already over 1 at 0.3 eV, the lowest energy that is looked at, so no onset is given. A clear window, in which it stays under 1 just above the plasmon, is looked for only where the plasmon lies under 5 eV.", "At 633 nm, depending on the polarisation, it reflects 75% along a, 75% along b and 77% along c, a contrast of 2 points.", "Between 0.5 and 5 eV, a small sphere of it in water absorbs with its most prominent peak at 2.60 eV, where its cross-section for each volume is 43 μm² per μm³ and ε is −3.5 + 6.2i for the polarisation that absorbs most. By 5 eV that cross-section has risen further, to 81. The sphere's plasmon needs ε₁ near −3.5 and a small ε₂."]}, "run_times": {"this_property": ["r²SCAN single point with independent-particle optics (12 atoms, 200 k-points, 100-point k-mesh for the optics, 196 bands, k·p interpolation between the k-points): 3.0 min on 4 vCPUs (Intel Xeon)."]}}